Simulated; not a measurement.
{"formula": "HgCd5O6", "space_group": "C2/m", "property": "phonon spectrum", "method": {"name": "harmonic phonons by finite displacements in r²SCAN", "program": "The DFT code for the forces and phonopy 4.13 for the dynamical matrices, with our own scripts for the force constants, their interpolation and the sums", "known_error": "In our tests on crystals that r²SCAN makes metals without moments, the entropy at 298 K was typically 2% from the measured one and at worst 13% too low (13 crystals), the highest optical frequency at Γ, without any longitudinal shift, typically 4% and at worst 14% (14), and the zone's boundary wasn't tested. Those tests had phonopy's usual interpolation, and not this one, which hasn't been tested against measurement. It's least sure for the softest sound waves, which it can make too stiff or too soft, and so for the displacements, above all in layers, chains or molecules."}, "notes": ["The force constants are from frozen waves at 6 distinct wavevectors, on a superlattice that is at least 11 Å across. One further wave was calculated apart, and the interpolation doesn't use it.", "The electrons are smeared by 0.15 eV, which weakens any anomaly that comes from the Fermi surface.", "The sums over the modes are given whether or not the crystal survives to each temperature, and leave out anharmonicity, thermal expansion and the electrons' part.", "The k-points can move a metal's low modes far: in our tests a denser mesh raised one by half in one metal, and made a large imaginary one real in another.", "An instability that the Fermi surface causes between the calculated wavevectors could be missed, as could a weak one to a uniform strain.", "The Debye temperature is that of a Debye spectrum with the same mean frequency, and can lie far from the usual one, which rests on the sound waves.", "Wavevectors q are in the reciprocal axes of the conventional cell. After ≡ comes the shortest equivalent one.", "The values leave out spin–orbit coupling."], "caution": "Some of these results are doubtful; see the notes after them.", "values": {"has_imaginary_modes": false, "highest_frequency_cm-1": 460, "optical_frequencies_at_gamma_cm-1": [84, 90, 93, 95, 103, 111, 114, 124, 125, 131, 151, 153, 157, 160, 172, 189, 197, 244, 247, 251, 255, 258, 268, 272, 328, 328, 349, 359, 383, 388, 392, 397, 439], "frequencies_at_zone_boundary_cm-1": {"q = (1, 0, 0) ≡ (0, 1, 0)": [43, 64, 68, 74, 79, 90, 100, 102, 104, 108, 116, 124, 139, 140, 141, 150, 157, 167, 187, 198, 208, 220, 266, 269, 273, 301, 316, 317, 328, 333, 381, 391, 395, 429, 434, 440], "q = (0, 0, 1/2)": [54, 59, 61, 63, 83, 100, 104, 107, 109, 122, 129, 129, 135, 141, 151, 155, 159, 165, 215, 227, 230, 239, 252, 257, 259, 260, 337, 341, 344, 348, 384, 390, 392, 393, 440, 446], "q = (1/2, 1/2, 0)": [65, 70, 70, 76, 79, 95, 100, 106, 110, 114, 116, 124, 143, 145, 152, 155, 163, 171, 219, 222, 257, 259, 264, 267, 281, 293, 301, 302, 331, 331, 392, 395, 407, 408, 427, 431], "q = (1/2, 1/2, 1/2)": [65, 71, 73, 77, 87, 93, 97, 100, 104, 104, 106, 108, 144, 148, 152, 158, 166, 167, 187, 197, 246, 250, 259, 260, 270, 275, 302, 308, 318, 337, 384, 403, 404, 417, 419, 439], "q = (1, 0, 1/2) ≡ (0, 1, 1/2)": [71, 73, 75, 85, 90, 93, 94, 98, 98, 100, 113, 121, 153, 154, 158, 160, 163, 170, 234, 238, 251, 254, 270, 270, 286, 295, 302, 306, 309, 309, 403, 404, 411, 413, 415, 415]}, "dispersion_cm-1": {"(ζ, 0, 0)": {"ζ = 0": [0, 0, 0, 84, 90, 93, 95, 103, 111, 114, 124, 125, 131, 151, 153, 157, 160, 172, 189, 197, 244, 247, 251, 255, 258, 268, 272, 328, 328, 349, 359, 383, 388, 392, 397, 439], "ζ = 1/2*": [59, 61, 76, 81, 84, 94, 97, 99, 107, 116, 118, 124, 136, 152, 152, 161, 162, 169, 230, 238, 249, 252, 257, 261, 275, 293, 298, 305, 334, 342, 386, 391, 406, 419, 422, 426], "ζ = 1": [43, 64, 68, 74, 79, 90, 100, 102, 104, 108, 116, 124, 139, 140, 141, 150, 157, 167, 187, 198, 208, 220, 266, 269, 273, 301, 316, 317, 328, 333, 381, 391, 395, 429, 434, 440]}, "(0, ζ, 0)": {"ζ = 0": [0, 0, 0, 84, 90, 93, 95, 103, 111, 114, 124, 125, 131, 151, 153, 157, 160, 172, 189, 197, 244, 247, 251, 255, 258, 268, 272, 328, 328, 349, 359, 383, 388, 392, 397, 439], "ζ = 1/2*": [27, 39, 73, 81, 86, 94, 100, 103, 107, 111, 118, 123, 125, 127, 145, 169, 177, 182, 192, 209, 223, 239, 245, 257, 262, 298, 312, 316, 332, 344, 355, 360, 377, 426, 432, 434], "ζ = 1": [43, 64, 68, 74, 79, 90, 100, 102, 104, 108, 116, 124, 139, 140, 141, 150, 157, 167, 187, 198, 208, 220, 266, 269, 273, 301, 316, 317, 328, 333, 381, 391, 395, 429, 434, 440]}, "(0, 0, ζ)": {"ζ = 0": [0, 0, 0, 84, 90, 93, 95, 103, 111, 114, 124, 125, 131, 151, 153, 157, 160, 172, 189, 197, 244, 247, 251, 255, 258, 268, 272, 328, 328, 349, 359, 383, 388, 392, 397, 439], "ζ = 1/4*": [28, 30, 70, 82, 83, 90, 98, 102, 112, 114, 119, 125, 128, 153, 154, 159, 162, 180, 190, 202, 246, 252, 253, 254, 263, 268, 324, 325, 341, 353, 353, 387, 387, 396, 396, 457], "ζ = 1/2": [54, 59, 61, 63, 83, 100, 104, 107, 109, 122, 129, 129, 135, 141, 151, 155, 159, 165, 215, 227, 230, 239, 252, 257, 259, 260, 337, 341, 344, 348, 384, 390, 392, 393, 440, 446]}}, "density_of_states": {"bin_width_cm-1": 25, "percent_of_modes": [0, 1, 6, 13, 14, 5, 9, 4, 3, 5, 6, 7, 6, 3, 2, 5, 6, 4, 0]}, "mean_frequency_cm-1": 215, "mean_frequency_by_element_cm-1": {"Hg": 88, "Cd": 128, "O": 309}, "debye_temperature_of_the_mean_frequency_K": 413, "widest_gap_cm-1": 0, "zero_point_energy_meV_per_atom": 40.0, "vibrational_free_energy_meV_per_atom": {"50 K": 40, "100 K": 36, "200 K": 20, "298 K": -6, "600 K": -127, "1000 K": -346}, "vibrational_entropy_J_per_K_mol_atoms": {"50 K": 3.0, "100 K": 9.5, "200 K": 21.1, "298 K": 29.6, "600 K": 46.1, "1000 K": 58.6}, "isochoric_heat_capacity_J_per_K_mol_atoms": {"50 K": 6.1, "100 K": 13.1, "200 K": 20.0, "298 K": 22.4, "600 K": 24.2, "1000 K": 24.7}, "isochoric_specific_heat_at_298_K_J_per_g_K": 0.313, "mean_on_site_force_constant_N_per_m": {"Hg": 114, "Cd": 127, "O": 97}, "rms_displacement_along_one_axis_at_298_K_Å": {"Hg": 0.084, "Cd": 0.081, "O": 0.097}, "rms_displacement_along_one_axis_at_0_K_Å": {"Hg": 0.033, "Cd": 0.037, "O": 0.062}, "rms_displacement_by_axis_at_298_K_Å": {"Hg": {"a": 0.084, "b": 0.082, "c": 0.085}, "Cd": {"a": 0.082, "b": 0.08, "c": 0.082}, "O": {"a": 0.096, "b": 0.096, "c": 0.097}}}, "structure": {"cell": {"a": 5.806, "b": 10.029, "c": 5.804, "beta": 109.77}, "sites": [["Hg", "2a", 0, 0, 0], ["Cd", "2d", 0, 0.5, 0.5], ["Cd", "4g", 0, 0.3333, 0], ["Cd", "4h", 0, 0.1654, 0.5], ["O", "4i", 0.2579, 0, 0.7418], ["O", "8j", 0.2459, 0.3292, 0.7474]], "relaxed_in": "r²SCAN", "starting_structure": "a calculated one from the Alexandria database"}, "ground_state": {"method": "r²SCAN", "program": "dft", "energy_above_hull_meV_per_atom": 39, "magnetic_order": "none"}, "notes_on_the_results": {"notes": ["For the interpolation, each force constant is shared among its pair's periodic images, with weights that fall as the seventh power of their distance, and the shares are then adjusted to meet Born and Huang's conditions of rotational invariance and zero stress. That leaves the modes at the superlattice's own wavevectors as they were calculated.", "Calculated apart, the lowest mode is 15 cm⁻¹ at q = (0, 1/4, 0), where the interpolation gives 13.", "The zone's boundary is listed only where a wave doubles the cell. The softest mode there has 67% of its kinetic energy on Cd and 33% on O. O moves furthest.", "The spectrum has no gap wider than 6 cm⁻¹.", "It's calculated as a metal, without LO–TO splitting, so if the real crystal has a gap, the top of each band of modes may be too low.", "The dispersion's lines are in the reciprocal axes of the conventional cell, and run from Γ up to the wave that doubles the primitive cell. A point with * is interpolated, which is least sure for the lowest branches, and can make a real mode imaginary, or an imaginary one real.", "The remaining notes are on the crystal's structure and ground state.", "The ground state's bands, in r²SCAN, touch or overlap only slightly, and that functional can close a real gap."]}, "run_times": {"this_property": ["r²SCAN single point, 111 runs: from 19 s (12 atoms, 480 k-points) to 12 min (96 atoms, 56 k-points) on 16 vCPUs, summing to 3.1 h.", "phonopy, phonon spectrum and thermal properties from given force constants (12 atoms): 2 s on 4 vCPUs (AMD EPYC).", "phonopy, phonon spectrum and thermal properties from given force constants (12 atoms): 3 s on 1 vCPU (Intel Xeon).", "phonopy, phonon density of states from given force constants (12 atoms): 1 s on 1 vCPU (Intel Xeon).", "phonopy, phonon dispersion from given force constants (12 atoms): 1 s on 1 vCPU (Intel Xeon).", "Together these used 50 vCPU-hours."]}}